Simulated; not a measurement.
{"formula": "Y3Ag2Zn", "space_group": "P4/mmm", "property": "Bader charges", "method": {"name": "r²SCAN, with Bader's analysis of the density", "program": "our DFT code", "known_error": "In our tests on over 100 crystals, our DFT code's and VASP's mean charges of an element differed by 0.01 e in the median, and by about 0.3 e at most, in perchlorates, where our DFT code's match a calculation with all the electrons."}, "notes": ["Sites are numbered by element in the order of the structure's list, and are given only where an element's atoms differ by 0.05 e or more.", "A Bader charge is not an oxidation state: in a salt it's usually smaller, and in an alloy it also counts how the atoms share the space.", "Our own script averages the atoms' charges, and gives any maximum of the density on a bond between two like atoms of a non-metal or metalloid to those atoms.", "Electrons between the atoms, as in an electride, count as an atom's unless the density has a maximum there."], "structure": {"cell": {"a": 3.602, "c": 10.82}, "sites": [["Y", "1a", 0, 0, 0], ["Y", "2g", 0, 0, 0.3388], ["Ag", "2h", 0.5, 0.5, 0.1712], ["Zn", "1d", 0.5, 0.5, 0.5]], "relaxed_in": "r²SCAN", "starting_structure": "a calculated one from the Alexandria database"}, "values": {"mean_charges_e": {"Y": 1.55, "Ag": -1.58, "Zn": -1.5}, "charges_of_unlike_sites_e": {"Y1": 1.59, "Y2": 1.53}, "mean_basin_volumes_Å3": {"Y": 17.4, "Ag": 30.3, "Zn": 27.6}}, "ground_state": {"method": "r²SCAN", "program": "our DFT code", "energy_above_hull_meV_per_atom": 0, "magnetic_order": "none"}, "run_times": {"this_property": ["Our DFT code, r²SCAN single point with Bader charges (6 atoms, 588 k-points): 16 s on 4 vCPUs (AMD EPYC)."]}}